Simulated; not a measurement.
{"material": "SnSSe (Se–Sn–S from the bottom) on SnS₂, parallel", "series": ["One layer on SnS₂, parallel, on a common lattice: the upper layer changes", "SnSSe (Se–Sn–S from the bottom) on one layer, parallel, on a common lattice: the lower layer changes"], "method": "Plane-wave PAW DFT in VASP, with static nuclei and a dipole correction, for a free-standing stack. It's relaxed in r²SCAN+rVV10 at 380 eV and 12×12 k-points, and again in each of rev-vdW-DF2, optB86b-vdW and LDA, on that method's own lattice. The layers are strained to one lattice, at which their tensions cancel, so there is no moiré. HSE06-D3(BJ) gives single points on the r²SCAN+rVV10 structures, at 350 eV and 9×9 k-points. Levels are generalised Kohn–Sham ones, on the mesh and the lines of symmetry, or for HSE06 on its mesh and at the main method's edges and valleys. Spin–orbit coupling is left out unless it's named, and starts with spin were tried in r²SCAN+rVV10. Each layer's type of structure is assumed, and it may never have been made in that form. The whole upper layer is shifted along the cell's long diagonal, and at each shift only its mean place in the plane is held. Each stacking keeps its symmetry, which in the hollows is threefold. Barriers and stresses are read from a Fourier series through those energies and slopes. Real bilayers switch by moving their walls, so the barrier gives no coercive field. The FFT grids are set by hand, so that compared runs share them, and VASP warns wherever one is under its accurate size.", "definitions": "In the eclipsed stacking the facing anions lie over each other, and the hollow ones are a third and two thirds of the cell's long diagonal from it. A stacking's letters are its planes' sites from the bottom, with capitals for the anions and a space between layers. Two layers are parallel if the sites run the same way from the first plane of each to its second. The binding energy is against the layers alone on the same lattice, per area of one interface, and a spacing is between the facing planes of atoms. The potential's step is the electrostatic potential in the vacuum above less that below, and so is positive where the dipole points up. An electron's vacuum level is that much higher below than above. The polarisation is the dipole per area, which is ε₀ times the step. The moved electrons are those that cross the middle of a gap as the layers are put together.", "known_errors": ["Against measurements, r²SCAN+rVV10's mean absolute error, as a share of their mean, is 16% for the steps of BN's and four dichalcogenides' parallel stacks of 2 to 6 layers (chiefly Wang et al., arXiv:2108.07659, and Cao et al., arXiv:2407.20303; 14 values, mostly too low; 18% in changes between like cases, with 13 of 16 the right way; mark met); 2.8% for a BN bilayer's steps up to 1.7 GPa (arXiv:2609.30491; 5 values, mostly too high; 13% in changes between like cases, with 10 of 10 the right way; mark met); 6% for the splittings at K between the layers of WSe₂ (2 values; 36% in changes between like cases, with 1 of 1 the right way; mark met); 7% for bilayers' shear modes (10 values, mostly too low; 29% in changes between like cases, with 4 of 4 the right way; mark met); 6% for their breathing modes (7 values, mostly too low; 48% in changes between like cases, with 5 of 5 the right way; mark met); 51% for a shear wall's width in WS₂ (Weston et al., arXiv:1911.12664, who don't define it; 1 value, too high; mark missed); 0.3% for hexagonal layers' lattice constants, against their bulk crystals' (11 values, mostly too high; 2.2% in changes between like cases, with 53 of 53 the right way; mark met); 1.6% for the distances between layers' middles, against their bulk crystals' (13 values, mostly too high; 3.4% in changes between like cases, with 67 of 67 the right way; mark met). The marks are our own, and were set beforehand.", "Barriers and binding energies weren't checked against measurements. In an early sample of these bilayers, the bridge's energy differs from the RPA's by 6% (40 cases, and 30% at worst) in r²SCAN+rVV10, and by 77% (40 cases, mostly above, and 124% at worst) in HSE06-D3(BJ). Neither the RPA nor HSE06-D3(BJ) has its own spacings, on which that energy depends steeply.", "The LDA has no long-range dispersion. Its binding energies in an early sample of bilayers differ from r²SCAN+rVV10's by 34% (144 cases, mostly below, and 50% at worst).", "In an early sample, Quantum ESPRESSO differs from VASP by 7% (47 cases, mostly below, and at worst −9.9 against +1.9 mV) in the step, and 11% (56 cases, mostly below, and 18% at worst) in the bridge's energy. Each such percentage is the sum of the differences' sizes over the sum of the values'. A later case can differ by more than the sample's worst.", "A Janus layer's own step differs between the codes through Quantum ESPRESSO's potentials, which were made for PBE. In one MoSSe layer its step is 11% under VASP's with PseudoDojo's and 5% over with SG15's, while harder potentials move VASP's by under 2%.", "Band edges and gaps weren't checked against measurements. These methods' gaps, HSE06's included, are usually under a free layer's quasiparticle gap."], "layers_from_the_bottom": [{"layer": "SnS₂", "structure": "octahedral (T)", "r²SCAN+rVV10": {"own_lattice_constant_A": 3.655, "strain_percent": 1.07, "size_of_its_own_step_V": 0.0}}, {"layer": "SnSSe (Se–Sn–S from the bottom)", "structure": "octahedral (T)", "r²SCAN+rVV10": {"own_lattice_constant_A": 3.736, "strain_percent": -1.12, "size_of_its_own_step_V": 0.303}}], "symmetry": "The two hollow stackings aren't related by symmetry, so they can differ in energy, and their dipoles needn't be opposite.", "lattice_constant_A": {"r²SCAN+rVV10": 3.694, "rev-vdW-DF2": 3.715, "optB86b-vdW": 3.709, "LDA": 3.656}, "binding_energy_in_the_lower_hollow_meV_per_A2": {"r²SCAN+rVV10": 15.77, "LDA": 11.83}, "stackings": {"first hollow": {"sites": "AbC AbC", "spacing_A": {"r²SCAN+rVV10": 3.123, "rev-vdW-DF2": 2.957, "optB86b-vdW": 2.973, "LDA": 2.796}, "potential's_step_mV": {"r²SCAN+rVV10": -237.2, "rev-vdW-DF2": -201.7, "optB86b-vdW": -210.2, "LDA": -159.4, "HSE06-D3(BJ)": -273.7}, "upward_force_left_on_the_upper_layer_eV_per_A_per_cell": {"HSE06-D3(BJ)": -0.093}, "electrons_moved_up_1e12_per_cm2": {"r²SCAN+rVV10": [-2.29]}, "shear_mode_of_rigid_layers_per_cm": {"r²SCAN+rVV10": 17.7, "rev-vdW-DF2": 20.2, "optB86b-vdW": 19.8, "LDA": 22.6}, "breathing_mode_of_rigid_layers_per_cm": {"r²SCAN+rVV10": 29.9, "rev-vdW-DF2": 30.7, "optB86b-vdW": 30.5, "LDA": 32.4}, "gap_eV": {"r²SCAN+rVV10": 1.083, "rev-vdW-DF2": 0.672, "rev-vdW-DF2 with spin–orbit coupling": 0.533, "optB86b-vdW": 0.677, "LDA": 0.692, "HSE06": 1.502}, "valence_and_conduction_edges_against_the_vacuum_above_eV": {"r²SCAN+rVV10": [-6.544, -5.461], "rev-vdW-DF2": [-6.39, -5.718], "rev-vdW-DF2 with spin–orbit coupling": [-6.25, -5.717], "optB86b-vdW": [-6.34, -5.663], "LDA": [-6.314, -5.622], "HSE06": [-6.779, -5.278]}, "their_places": {"r²SCAN+rVV10": ["Γ, with 0% and 100% on the layers from the bottom", "M, with 88% and 12% on the layers from the bottom"], "rev-vdW-DF2 with spin–orbit coupling": ["Γ, with 0% and 100% on the layers from the bottom", "M, with 76% and 24% on the layers from the bottom"], "HSE06": ["Γ, with 0% and 100% on the layers from the bottom", "M, with 88% and 12% on the layers from the bottom"]}}, "second hollow": {"sites": "AbC BcA", "energy_over_the_first_hollow_meV_per_cell": {"r²SCAN+rVV10": 9.69, "optB86b-vdW": 18.89, "LDA": 27.06, "HSE06-D3(BJ)": 16.61}, "spacing_A": {"r²SCAN+rVV10": 3.199, "rev-vdW-DF2": 3.102, "optB86b-vdW": 3.106, "LDA": 2.96}, "potential's_step_mV": {"r²SCAN+rVV10": -278.8, "rev-vdW-DF2": -281.3, "optB86b-vdW": -286.1, "LDA": -247.2, "HSE06-D3(BJ)": -303.0}, "upward_force_left_on_the_upper_layer_eV_per_A_per_cell": {"HSE06-D3(BJ)": -0.088}, "electrons_moved_up_1e12_per_cm2": {"r²SCAN+rVV10": [-0.9]}, "shear_mode_of_rigid_layers_per_cm": {"r²SCAN+rVV10": 15.0, "rev-vdW-DF2": 14.9, "optB86b-vdW": 14.9, "LDA": 16.0}, "breathing_mode_of_rigid_layers_per_cm": {"r²SCAN+rVV10": 29.6, "rev-vdW-DF2": 29.8, "optB86b-vdW": 29.9, "LDA": 30.8}, "gap_eV": {"r²SCAN+rVV10": 0.913, "rev-vdW-DF2": 0.447, "optB86b-vdW": 0.462, "LDA": 0.409, "HSE06": 1.342}, "valence_and_conduction_edges_against_the_vacuum_above_eV": {"r²SCAN+rVV10": [-6.545, -5.632], "rev-vdW-DF2": [-6.386, -5.939], "optB86b-vdW": [-6.336, -5.875], "LDA": [-6.312, -5.903], "HSE06": [-6.779, -5.437]}, "their_places": {"r²SCAN+rVV10": ["Γ, with 0% and 100% on the layers from the bottom", "M, with 74% and 26% on the layers from the bottom"], "rev-vdW-DF2 with spin–orbit coupling": ["Γ, with 0% and 100% on the layers from the bottom", "M, with 73% and 27% on the layers from the bottom"], "HSE06": ["Γ, with 0% and 100% on the layers from the bottom", "M, with 72% and 28% on the layers from the bottom"]}}, "bridge": {"sites": "midway between the hollows", "energy_over_the_first_hollow_meV_per_cell": {"r²SCAN+rVV10": 19.5, "LDA": 31.68, "HSE06-D3(BJ)": 30.94}, "spacing_A": {"r²SCAN+rVV10": 3.275, "LDA": 3.022}, "potential's_step_mV": {"r²SCAN+rVV10": -271.2, "LDA": -221.6, "HSE06-D3(BJ)": -300.6}, "upward_force_left_on_the_upper_layer_eV_per_A_per_cell": {"HSE06-D3(BJ)": -0.086}}, "eclipsed": {"sites": "AbC CaB", "energy_over_the_first_hollow_meV_per_cell": {"r²SCAN+rVV10": 74.15, "optB86b-vdW": 85.14, "LDA": 83.87, "HSE06-D3(BJ)": 118.15}, "spacing_A": {"r²SCAN+rVV10": 3.825, "rev-vdW-DF2": 3.724, "optB86b-vdW": 3.719, "LDA": 3.654}, "potential's_step_mV": {"r²SCAN+rVV10": -319.5, "rev-vdW-DF2": -338.5, "optB86b-vdW": -343.4, "LDA": -310.3, "HSE06-D3(BJ)": -341.0}, "upward_force_left_on_the_upper_layer_eV_per_A_per_cell": {"HSE06-D3(BJ)": -0.072}}}, "sliding_between_the_hollows": {"change_in_the_step_from_the_first_to_the_second_mV": {"r²SCAN+rVV10": -41.5, "rev-vdW-DF2": -79.6, "optB86b-vdW": -76.0, "LDA": -87.8, "HSE06-D3(BJ)": -29.3}, "half_the_change_in_polarisation_pC_per_m": {"r²SCAN+rVV10": 0.184, "rev-vdW-DF2": 0.352, "optB86b-vdW": 0.336, "LDA": 0.389, "HSE06-D3(BJ)": 0.13}, "methods_agree_on_that_change's_sign": "yes", "methods_agree_on_the_lower_hollow": "yes", "barrier_from_the_lower_hollow_meV_per_cell": {"r²SCAN+rVV10": 19.93, "LDA": 34.4}, "barrier_from_the_lower_hollow_meV_per_A2": {"r²SCAN+rVV10": 1.686, "LDA": 2.971}, "barrier_from_the_higher_hollow_meV_per_cell": {"r²SCAN+rVV10": 10.24, "LDA": 7.34}, "largest_shear_stress_out_of_the_lower_hollow_MPa": {"r²SCAN+rVV10": 361.0, "optB86b-vdW": 454.0, "LDA": 574.0}}, "r²SCAN+rVV10_along_the_long_diagonal": {"shift_from_the_eclipsed_stacking_A": [0.0, 1.066, 2.133, 2.666, 3.199, 3.733, 4.266, 5.332], "energy_meV_per_cell": [74.15, 47.82, 0.0, 9.92, 19.5, 16.45, 9.69, 49.71], "spacing_A": [3.825, 3.538, 3.123, 3.2, 3.275, 3.247, 3.199, 3.554], "potential's_step_mV": [-319.5, -294.0, -237.2, -251.4, -271.2, -278.9, -278.8, -301.8]}, "r²SCAN+rVV10_structure_in_the_first_hollow": {"cell_A": [[3.1994, -1.8472, 0.0], [3.1994, 1.8472, 0.0], [0.0, 0.0, 24.0]], "fractional_positions": {"S": "0.0000 0.0000 0.3103; 0.6667 0.6667 0.4315; 0.6667 0.6667 0.6898", "Sn": "0.3333 0.3333 0.3708; 0.3333 0.3333 0.6289", "Se": "0.0000 0.0000 0.5616"}}, "run_times": ["r²SCAN+rVV10 relaxation in VASP, 15 runs (3 to 6 atoms): 54 to 454 s each on 8 vCPUs (AMD EPYC, Intel Xeon).", "r²SCAN+rVV10 relaxation in VASP, 6 runs (6 atoms): 235 to 612 s each on 16 vCPUs (AMD EPYC).", "r²SCAN+rVV10 single point and bands in VASP, 2 runs (6 atoms): 179 to 313 s each on 16 vCPUs (AMD EPYC).", "r²SCAN+rVV10 single points in VASP, 2 runs (6 atoms): 535 to 647 s each on 8 vCPUs (AMD EPYC).", "rev-vdW-DF2 relaxation in VASP, 18 runs (3 to 6 atoms): 32 to 248 s each on 8 vCPUs (AMD EPYC, Intel Xeon).", "rev-vdW-DF2 single point and bands in VASP, 2 runs (6 atoms): 77 to 184 s each on 8 vCPUs (AMD EPYC).", "rev-vdW-DF2 single point and bands with spin–orbit coupling in VASP, 2 runs (6 atoms): 236 to 332 s each on 16 vCPUs (Intel Xeon).", "rev-vdW-DF2 single points in VASP, 2 runs (6 atoms): 177 to 192 s each on 8 vCPUs (AMD EPYC).", "optB86b-vdW relaxation in VASP, 18 runs (3 to 6 atoms): 30 to 277 s each on 8 vCPUs (AMD EPYC, Intel Xeon).", "optB86b-vdW single point and bands in VASP, 2 runs (6 atoms): 68 to 89 s each on 8 vCPUs (AMD EPYC).", "optB86b-vdW single points in VASP, 2 runs (6 atoms): 242 to 295 s each on 8 vCPUs (AMD EPYC).", "LDA relaxation in VASP, 18 runs (3 to 6 atoms): 16 to 349 s each on 8 vCPUs (AMD EPYC, Intel Xeon).", "LDA single point and bands in VASP, 2 runs (6 atoms): 70 to 73 s each on 8 vCPUs (AMD EPYC).", "LDA single points in VASP, 2 runs (6 atoms): 147 to 188 s each on 8 vCPUs (AMD EPYC).", "HSE06-D3(BJ) single point in VASP, 4 runs (6 atoms): 690 to 1,624 s each on 32 vCPUs (AMD EPYC, Intel Xeon).", "r²SCAN+rVV10 single points with spin in VASP, 2 runs (6 atoms): 312 to 375 s each on 8 vCPUs (AMD EPYC).", "r²SCAN+rVV10 single points of the layers, together and alone, in VASP, 2 runs (6 atoms): 278 to 314 s each on 8 vCPUs (AMD EPYC)."]}